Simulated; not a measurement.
{"formula": "InCrSe2", "space_group": "R3m", "property": "relaxed structure and formation energy", "method": {"name": "r²SCAN", "program": "dft", "known_error": "On magnetic metals in our tests, it missed measured formation enthalpies by 0.08 eV per atom and volumes by 2% on average. Its competing phases and elements may have used any of our builds. Put on one zero, their energies agreed within 0.13 meV per atom in nine of ten, but about one magnetic run in fifty ended in another state."}, "notes": ["A learned potential took the relaxation's first steps, and DFT finished it. No distortion of lower symmetry was looked for, except any that an order of spins or orbitals brings, so the crystal may be unstable against one.", "The hull is built from a list of measured and predicted phases of these elements, in the same method. Most of those were relaxed by a learned potential and then loosely by DFT, which in a few left the potential's cell as it was.", "In our tests the cohesive energies of 22 transition metals missed by 0.4 eV per atom on average, and a compound carries its elements' errors in proportion.", "The states at the Fermi level are averaged over about 0.1 eV.", "A label such as Se1 counts that element's sites, in the structure's order.", "Our list of phases has no other structure of this formula, so none was compared.", "Without a U, r²SCAN can turn an insulating sulfide or selenide with moments into a metal, as r²SCAN did GaV₄S₈ in our tests, though most such metals had no gap in HSE06 either.", "r²SCAN can give a metal moments that are too large, or that the real one lacks, and can choose the wrong order."], "values": {"formation_energy_eV_per_atom": -0.644, "energy_above_hull_meV_per_atom": 65, "cohesive_energy_eV_per_atom": 3.38, "band_gap_eV": 0.0, "states_at_fermi_level_per_eV_per_atom": 0.15, "unenhanced_sommerfeld_coefficient_mJ_per_K2_per_mol_of_atoms": 0.34, "density_g_per_cm3": 5.9, "volume_Å3_per_atom": 22.84, "magnetic_order": "ferromagnetic", "kind_of_order_is_decided_in_this_method": true, "net_moment_μB_per_formula_unit": 3.03, "dimensions_of_bonding": 3, "is_polar": true, "nearest_neighbours_Å": {"Cr–Se": 2.56, "In–Se": 3.19}, "neighbours": {"In": "6 Se (3 at 3.19 and 3 at 3.24 Å) [distorted InSe₆ trigonal prism]", "Cr": "6 Se (3 at 2.56 and 3 at 2.57 Å) [CrSe₆ octahedron, angles 86 to 94°]", "Se1": "3 Cr at 2.56 Å and 3 In at 3.24 Å", "Se2": "3 Cr at 2.57 Å and 3 In at 3.19 Å"}, "shortest_distances_of_other_pairs_Å": {"In–Cr": 3.73, "In–In": 3.75, "Cr–Cr": 3.75}, "lowest_mixture_of_other_formulas": [{"formula": "Cr3Se4", "space_group": "C2/m", "share_of_atoms": 0.583, "formation_energy_eV_per_atom": -0.826, "structure_is_from": "the Materials Project"}, {"formula": "InSe", "space_group": "P6_3/mmc", "share_of_atoms": 0.333, "formation_energy_eV_per_atom": -0.682, "structure_is_from": "the Materials Project"}, {"formula": "In", "share_of_atoms": 0.083}], "energy_above_that_mixture_meV_per_atom": 65}, "structure": {"cell": {"a": 3.75, "c": 22.505}, "sites": [["In", "3a", 0, 0, 0], ["Cr", "3a", 0, 0, 0.1659], ["Se", "3a", 0, 0, 0.5596], ["Se", "3a", 0, 0, 0.7707]], "relaxed_in": "r²SCAN", "before_relaxation": {"source": "a calculated one from the Alexandria database", "space_group": "R3m", "cell": {"a": 3.762, "c": 22.514}, "sites": [["In", "3a", 0, 0, 0], ["Cr", "3a", 0, 0, 0.1658], ["Se", "3a", 0, 0, 0.5591], ["Se", "3a", 0, 0, 0.7711]]}}, "notes_on_the_results": {"notes": ["Through its 6 Se, In shares a face with 1 Cr, edges with 6 In and 3 Cr, and corners with 9 Cr. Through its 6 Se, Cr shares a face with 1 In, edges with 3 In and 6 Cr, and corners with 9 In.", "The formation energy is relative to tetragonal In, antiferromagnetic bcc Cr and trigonal Se.", "Its electrons could fill whole bands, but these overlap the next by at least 0.81 eV."]}, "run_times": {"relaxation_and_ground_state": ["The learned potential PET-OMat, first guess at the structure, which DFT may not use (4 atoms): 9 s on 4 vCPUs (AMD EPYC).", "r²SCAN single point, 6 runs (spin-polarised): from 8 s (4 atoms, 100 k-points) to 28 s (4 atoms, 1,600 k-points, light settings) on 4 vCPUs (AMD EPYC), summing to 98 s.", "r²SCAN single point, 4 runs (spin-polarised, light settings): from 12 s (8 atoms, 392 k-points) to 40 s (16 atoms, 400 k-points) on 16 vCPUs (AMD EPYC), summing to 92 s.", "r²SCAN relaxation (4 atoms, 400 k-points, spin-polarised, 7 steps): 36 s on 4 vCPUs (AMD EPYC).", "r²SCAN relaxation, 3 runs (spin-polarised, 5 steps): from 32 s (4 atoms, 2,700 k-points) to 38 s (4 atoms, 3,136 k-points) on 16 vCPUs, summing to 1.8 min.", "r²SCAN single point with band energies (4 atoms, 3,136 k-points, bands at 267 k-points, spin-polarised): 23 s on 16 vCPUs (AMD EPYC).", "Together these used 69 vCPU-minutes."]}}